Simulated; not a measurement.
{"material": "amorphous SiO₂/largely crystalline HfO₂ with an oxide layer of 75% Lu and 25% Zr", "family": "dipole layers between amorphous silica and largely crystalline hafnia", "design": {"dopant": "Lu", "codopant": "Zr", "share": 25}, "added_cations_1e14_per_cm2": {"Lu": 5.44, "Zr": 1.81}, "method": "Learned potentials made this structure. NEP89 quenched the two films, and PET-MAD relaxed them, and then, with every mass set to 25 u, melted the middle of the stack at 5000 K, held it at 3200 K for 4.5 ps, cooled it to 1400 K in 9 ps and then to 100 K, and relaxed it. r²SCAN at 500 eV (PAW, Γ point, dipole correction) then relaxed it for up to 12 steps, towards 0.12 eV/Å. Atoms tagged 0 stayed where the potentials put them, and those tagged 2 moved as one body. The undoped stacks' and crystalline oxides' values were calculated beforehand in the DFT code, with the same PAW files. A threshold shift is the vacuum step of a blank, which is the same stack with a layer of HfO₂, less this stack's.", "check_against_measurements": "This method missed its check: for six elements, differences between mean shifts were 0.32 V off, where 0.25 was allowed and predicting no change gives 0.44. That supports a large change's direction, and not its size. The other quantities are unchecked. No measured shift was compared for Lu. No measured shift was compared for Zr.", "limits": "There is no silicon channel, gate metal or fixed charge, and the layer was put at the interface by hand. The potentials have no explicit long-range electrostatics. PET-MAD's energies favour large dipoles more than r²SCAN's do, so it probably exaggerates differences between layers. The slab's free faces can set its gap. The melt's height is fixed by an assumed volume for each oxide, which the added thickness mostly repeats.", "note": "This is one small glass. Its step scatters from glass to glass by 0.6 to 1.2 V, depending on the layer, so only the mean of many is a prediction. A state's shares are as the DFT code divides it among the atoms, and another division would give other shares.", "zero_of_the_shifts": "The blank only adds HfO₂ to HfO₂, which should shift nothing, yet its vacuum step lies 0.26 ± 0.05 V from that of the stack with no layer, for an unknown cause. So the zero of these shifts is unsure by about that much, and those from the blank were mostly more negative than the measured ones. This layer's mean shift is negative from the blank and positive from the stack with no layer, so the calculation doesn't show which way it moves a threshold.", "threshold_shift_of_all_cells_V": {"mean": -0.255, "standard_error": 0.071, "cells": 127, "mean_from_the_stack_with_no_layer": 0.009}, "r2SCAN": {"vacuum_step_hafnia_less_silica_eV": 0.418, "slab_gap_eV": 3.185, "highest_filled_state_shares": {"O": 0.96, "Si": 0.0, "Hf": 0.04, "Zr": 0.0, "Lu": 0.0}, "lowest_empty_state_shares": {"O": 0.45, "Si": 0.04, "Hf": 0.13, "Zr": 0.3, "Lu": 0.09}, "threshold_shift_V": -1.684, "largest_force_left_eV_per_angstrom": 0.095, "dopants": {"Lu": {"effective_coordination_number": 5.66, "oxygen_bond_angstrom": 2.223, "share_of_its_oxygens_on_Si": 0.31, "share_of_its_oxygens_on_Hf": 0.79}, "Zr": {"effective_coordination_number": 4.86, "oxygen_bond_angstrom": 2.078, "share_of_its_oxygens_on_Si": 0.09, "share_of_its_oxygens_on_Hf": 0.91}}, "Si_O_Si_bridges": 40, "oxygens_on_one_Si": 16, "O_O_bonds": 0}, "structure_from_the_learned_potentials": {"cell_angstrom": [10.5, 10.5, 29.0], "elements": "O O Si O O O O O O Si Si O Si Si Si O O O Si O O O Si O O O Si Si O O Si O O O Si O Si O O Si O O O O O Si O Si O Si Si O O Si Si Si O O O O O Si O O O O Si Si O O O O Hf O O Hf Hf O O Hf O O O Hf O O O O O O O O O Hf O O O Hf Hf O O Hf O Hf O O Hf O Hf O Hf O O O Hf O Hf Hf O O O O O Hf Hf O Hf Hf Hf Hf O O O O O O Hf O O O O Hf O O O Zr O O O O Lu O O O O O Lu Zr Lu O Lu Lu O O Lu", "tags": "011110111000001011111011111000010110111000100010011000110110111011010101211221211111222112112222112221111222212121111222221121121111112211222222111111111111111111111", "positions_angstrom": [[4.499, 5.243, 8.073], [1.834, 2.181, 9.703], [3.319, 4.105, 11.967], [0.817, 0.016, 17.734], [2.006, 9.861, 15.139], [5.368, 9.921, 7.903], [6.201, 7.336, 12.735], [0.701, 10.247, 9.561], [0.49, 7.597, 13.181], [0.792, 3.009, 8.724], [7.914, 2.068, 6.45], [8.447, 5.785, 8.583], [2.76, 0.124, 5.709], [0.438, 2.083, 5.939], [8.902, 6.833, 9.7], [2.792, 8.955, 5.296], [1.202, 5.716, 14.986], [10.019, 6.346, 10.81], [4.82, 4.772, 14.448], [7.652, 7.26, 10.645], [9.889, 8.901, 11.379], [0.823, 3.657, 5.554], [3.166, 8.217, 10.661], [6.12, 0.967, 9.926], [9.501, 8.173, 8.953], [7.233, 10.195, 11.968], [1.294, 0.902, 10.558], [3.788, 9.513, 8.097], [1.086, 4.467, 8.005], [6.609, 2.054, 5.444], [2.963, 7.455, 6.127], [4.062, 7.096, 9.954], [4.731, 3.863, 5.819], [4.566, 4.697, 12.856], [4.47, 5.575, 9.669], [4.02, 1.155, 5.291], [0.348, 7.523, 11.582], [1.627, 7.741, 10.648], [3.539, 8.381, 12.222], [8.201, 5.135, 7.126], [9.337, 1.757, 5.696], [6.716, 5.608, 6.557], [0.018, 1.389, 11.446], [8.079, 3.522, 7.154], [2.84, 0.066, 7.328], [6.01, 0.874, 8.319], [3.414, 4.609, 10.433], [5.057, 2.26, 5.977], [9.622, 5.495, 6.356], [9.606, 2.708, 11.242], [7.504, 0.738, 10.767], [3.342, 8.028, 7.604], [1.396, 0.926, 5.249], [5.08, 5.308, 6.544], [2.875, 1.331, 12.89], [7.231, 5.159, 19.504], [7.493, 1.018, 7.64], [2.277, 0.345, 11.713], [5.771, 1.122, 16.23], [1.676, 6.366, 6.144], [1.949, 4.512, 12.691], [6.751, 6.252, 11.582], [10.068, 3.334, 9.791], [4.261, 6.503, 5.746], [3.474, 9.521, 9.711], [7.038, 6.742, 19.175], [0.707, 5.04, 6.493], [9.79, 9.506, 9.828], [0.707, 1.94, 7.521], [5.868, 5.452, 10.469], [5.08, 1.998, 7.59], [8.573, 0.021, 9.776], [9.102, 4.626, 22.212], [6.907, 9.502, 14.484], [5.446, 9.774, 20.035], [3.851, 2.039, 23.317], [7.351, 2.04, 23.319], [0.768, 7.557, 19.159], [5.6, 5.988, 23.692], [0.258, 5.741, 19.57], [9.004, 0.81, 16.742], [3.664, 10.092, 17.764], [1.732, 1.889, 13.922], [1.997, 8.79, 18.226], [0.347, 8.762, 21.936], [9.103, 3.184, 23.741], [3.85, 8.762, 21.933], [9.379, 4.654, 15.011], [4.014, 6.09, 14.981], [3.854, 6.04, 21.734], [7.254, 4.215, 18.111], [6.388, 5.258, 14.698], [7.345, 8.761, 21.934], [9.095, 9.874, 22.219], [7.348, 6.042, 21.734], [9.096, 0.74, 23.692], [4.119, 0.574, 13.593], [5.755, 3.084, 17.028], [5.598, 9.878, 22.222], [7.355, 3.512, 21.926], [2.1, 3.181, 23.735], [9.145, 9.682, 17.928], [2.477, 2.032, 19.621], [7.533, 0.923, 15.248], [0.378, 2.667, 15.836], [0.351, 6.042, 21.732], [5.603, 4.628, 22.21], [5.599, 0.743, 23.698], [0.347, 7.285, 23.322], [8.841, 4.964, 20.026], [3.849, 7.286, 23.322], [5.7, 7.269, 16.812], [9.094, 8.43, 23.746], [10.169, 2.599, 18.912], [7.871, 3.927, 13.884], [2.188, 9.948, 19.997], [0.613, 1.11, 19.631], [0.349, 2.039, 23.316], [2.098, 5.986, 23.688], [3.853, 3.51, 21.924], [2.099, 0.739, 23.689], [0.346, 0.791, 21.733], [8.385, 7.315, 14.773], [6.359, 7.412, 14.901], [7.345, 7.286, 23.323], [1.945, 4.823, 19.98], [0.713, 3.884, 14.17], [2.098, 9.873, 22.217], [3.91, 6.42, 17.081], [5.905, 8.258, 18.761], [2.316, 7.55, 16.564], [9.518, 10.183, 19.799], [10.133, 5.452, 17.579], [7.549, 2.95, 15.954], [3.856, 0.791, 21.735], [2.098, 8.429, 23.745], [3.952, 0.585, 19.509], [5.789, 4.621, 20.123], [7.346, 0.792, 21.736], [0.351, 3.511, 21.922], [5.596, 8.433, 23.751], [2.102, 4.625, 22.21], [9.099, 5.988, 23.69], [5.601, 3.186, 23.737], [7.245, 9.287, 17.763], [0.506, 0.643, 15.563], [7.598, 5.125, 12.327], [4.57, 8.6, 14.688], [10.086, 8.357, 16.728], [7.371, 2.042, 13.647], [2.485, 7.716, 14.319], [4.976, 2.156, 18.671], [3.52, 2.519, 12.014], [8.072, 2.221, 11.086], [4.264, 4.567, 17.646], [3.871, 7.592, 18.696], [5.313, 9.477, 12.785], [10.083, 6.531, 15.863], [8.734, 8.998, 13.309], [9.734, 3.513, 12.684], [4.084, 10.399, 15.688], [9.27, 3.426, 17.246], [9.503, 0.115, 14.34], [4.643, 3.439, 15.302], [3.79, 3.812, 19.582]]}, "structure_after_r2SCAN": {"cell_angstrom": [10.5, 10.5, 29.0], "elements": "O O Si O O O O O O Si Si O Si Si Si O O O Si O O O Si O O O Si Si O O Si O O O Si O Si O O Si O O O O O Si O Si O Si Si O O Si Si Si O O O O O Si O O O O Si Si O O O O Hf O O Hf Hf O O Hf O O O Hf O O O O O O O O O Hf O O O Hf Hf O O Hf O Hf O O Hf O Hf O Hf O O O Hf O Hf Hf O O O O O Hf Hf O Hf Hf Hf Hf O O O O O O Hf O O O O Hf O O O Zr O O O O Lu O O O O O Lu Zr Lu O Lu Lu O O Lu", "tags": "011110111000001011111011111000010110111000100010011000110110111011010101211221211111222112112222112221111222212121111222221121121111112211222222111111111111111111111", "positions_angstrom": [[4.499, 5.243, 8.073], [1.855, 2.195, 9.683], [3.372, 4.083, 11.888], [0.894, -0.026, 17.604], [2.078, 9.833, 15.029], [5.368, 9.921, 7.903], [6.238, 7.288, 12.673], [0.767, 10.237, 9.485], [0.578, 7.579, 13.098], [0.792, 3.009, 8.724], [7.914, 2.068, 6.45], [8.447, 5.785, 8.583], [2.76, 0.124, 5.709], [0.438, 2.083, 5.939], [8.955, 6.835, 9.668], [2.792, 8.955, 5.296], [1.285, 5.669, 14.881], [10.086, 6.327, 10.745], [4.888, 4.757, 14.348], [7.719, 7.272, 10.623], [9.997, 8.879, 11.296], [0.823, 3.657, 5.554], [3.235, 8.202, 10.634], [6.147, 0.916, 9.92], [9.564, 8.151, 8.888], [7.352, 10.134, 11.893], [1.325, 0.891, 10.508], [3.788, 9.513, 8.097], [1.086, 4.467, 8.005], [6.609, 2.054, 5.444], [2.963, 7.455, 6.127], [4.206, 7.134, 9.939], [4.731, 3.863, 5.819], [4.617, 4.698, 12.759], [4.542, 5.591, 9.656], [4.02, 1.155, 5.291], [0.439, 7.49, 11.505], [1.72, 7.667, 10.564], [3.586, 8.383, 12.189], [8.201, 5.135, 7.126], [9.337, 1.757, 5.696], [6.716, 5.608, 6.557], [0.025, 1.344, 11.373], [8.079, 3.522, 7.154], [2.84, 0.066, 7.328], [6.01, 0.874, 8.319], [3.457, 4.644, 10.377], [5.057, 2.26, 5.977], [9.622, 5.495, 6.356], [9.622, 2.673, 11.202], [7.569, 0.694, 10.706], [3.342, 8.028, 7.604], [1.396, 0.926, 5.249], [5.08, 5.308, 6.544], [2.97, 1.33, 12.8], [7.315, 5.094, 19.393], [7.493, 1.018, 7.64], [2.31, 0.345, 11.658], [5.856, 1.089, 16.098], [1.676, 6.366, 6.144], [1.98, 4.453, 12.575], [6.825, 6.228, 11.534], [10.073, 3.337, 9.77], [4.261, 6.503, 5.746], [3.5, 9.526, 9.704], [7.113, 6.679, 19.062], [0.707, 5.04, 6.493], [9.86, 9.49, 9.756], [0.707, 1.94, 7.521], [5.959, 5.428, 10.402], [5.08, 1.998, 7.59], [8.633, -0.008, 9.694], [9.198, 4.499, 22.073], [7.013, 9.464, 14.379], [5.538, 9.683, 19.896], [3.946, 1.912, 23.178], [7.446, 1.913, 23.18], [0.91, 7.439, 19.05], [5.696, 5.861, 23.553], [0.36, 5.648, 19.467], [9.077, 0.789, 16.634], [3.754, 10.012, 17.644], [1.854, 1.892, 13.853], [2.063, 8.722, 18.106], [0.442, 8.635, 21.797], [9.199, 3.056, 23.602], [3.946, 8.634, 21.794], [9.454, 4.628, 14.917], [4.069, 6.059, 14.885], [3.95, 5.913, 21.595], [7.329, 4.179, 17.973], [6.453, 5.239, 14.603], [7.441, 8.633, 21.795], [9.191, 9.747, 22.08], [7.444, 5.914, 21.595], [9.192, 0.613, 23.552], [4.21, 0.553, 13.479], [5.831, 3.041, 16.917], [5.694, 9.751, 22.083], [7.451, 3.384, 21.786], [2.195, 3.054, 23.596], [9.203, 9.644, 17.803], [2.562, 1.938, 19.492], [7.62, 0.893, 15.137], [0.456, 2.638, 15.754], [0.447, 5.915, 21.593], [5.699, 4.501, 22.071], [5.695, 0.616, 23.559], [0.443, 7.158, 23.183], [8.926, 4.87, 19.876], [3.945, 7.159, 23.183], [5.763, 7.179, 16.71], [9.19, 8.302, 23.607], [10.23, 2.501, 18.825], [7.935, 3.895, 13.823], [2.279, 9.855, 19.861], [0.708, 1.028, 19.523], [0.445, 1.911, 23.177], [2.194, 5.859, 23.549], [3.949, 3.383, 21.785], [2.195, 0.612, 23.55], [0.442, 0.664, 21.594], [8.479, 7.288, 14.707], [6.458, 7.395, 14.837], [7.441, 7.158, 23.184], [2.033, 4.714, 19.825], [0.78, 3.85, 14.097], [2.194, 9.746, 22.078], [3.964, 6.355, 16.982], [5.978, 8.185, 18.623], [2.383, 7.499, 16.444], [9.61, 10.068, 19.666], [10.24, 5.369, 17.469], [7.634, 2.914, 15.83], [3.952, 0.664, 21.596], [2.194, 8.302, 23.606], [4.046, 0.497, 19.393], [5.886, 4.516, 19.987], [7.442, 0.664, 21.596], [0.447, 3.384, 21.783], [5.692, 8.305, 23.612], [2.198, 4.498, 22.071], [9.195, 5.861, 23.551], [5.697, 3.058, 23.598], [7.314, 9.214, 17.601], [0.587, 0.622, 15.492], [7.689, 5.1, 12.249], [4.674, 8.592, 14.62], [10.181, 8.296, 16.668], [7.459, 2.007, 13.537], [2.564, 7.717, 14.245], [5.051, 2.069, 18.522], [3.618, 2.501, 11.902], [8.095, 2.192, 10.998], [4.351, 4.504, 17.525], [3.942, 7.531, 18.577], [5.42, 9.447, 12.709], [10.178, 6.47, 15.794], [8.855, 8.952, 13.248], [9.78, 3.465, 12.628], [4.152, 10.388, 15.593], [9.341, 3.369, 17.175], [9.606, 0.081, 14.246], [4.731, 3.402, 15.169], [3.875, 3.714, 19.457]]}, "run_times": ["melt and quench of 2 cells with the learned potential PET-MAD, 64 runs (165 atoms): 2,137 to 4,841 s each on 4 vCPUs (AMD EPYC, Intel Xeon).", "r²SCAN relaxation, 127 runs (165 atoms): 140 to 736 s each on 16 vCPUs (AMD EPYC, Intel Xeon).", "HSE06 single point, 4 runs (165 atoms): 404 to 910 s each on 16 vCPUs (AMD EPYC, Intel Xeon)."]}